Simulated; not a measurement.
{"formula": "Y3RhAg2", "space_group": "Cmmm", "property": "relaxed structure and formation energy", "method": {"name": "r²SCAN", "program": "dft", "known_error": "On alloys and other crystals with few anions or none in our tests, it missed measured formation enthalpies by 0.05 eV per atom and volumes by 1.5% on average. Its competing phases and elements may have used any of our builds. Put on one zero, their energies agreed within 0.13 meV per atom in nine of ten, but about one magnetic run in fifty ended in another state."}, "notes": ["A learned potential took the relaxation's first steps, and DFT finished it. No distortion of lower symmetry was looked for, except any that an order of spins or orbitals brings, so the crystal may be unstable against one.", "The hull is built from a list of measured and predicted phases of these elements, in the same method. Most of those were relaxed by a learned potential and then loosely by DFT, which in a few left the potential's cell as it was.", "In our tests the cohesive energies of 22 transition metals missed by 0.4 eV per atom on average, and a compound carries its elements' errors in proportion.", "The states at the Fermi level are averaged over about 0.1 eV.", "A label such as Y1 counts that element's sites, in the structure's order.", "The formation energy is relative to hcp Y (ferromagnetic in r²SCAN, unlike the real metal; the moments lower that metal by about 40 meV per Y atom), fcc Rh and fcc Ag.", "Our list of phases has no other structure of this formula, so none was compared."], "structure": {"cell": {"a": 5.016, "b": 14.982, "c": 7.181}, "sites": [["Y", "4k", 0, 0, 0.2393], ["Y", "8n", 0, 0.3288, 0.2344], ["Rh", "4i", 0, 0.1654, 0], ["Ag", "2b", 0.5, 0, 0], ["Ag", "2c", 0.5, 0, 0.5], ["Ag", "4j", 0, 0.1661, 0.5]], "relaxed_in": "r²SCAN", "before_relaxation": {"source": "a guess, made by putting other elements into another crystal's structure, and relaxing or resizing it with learned potentials", "space_group": "Cmmm", "cell": {"a": 5.014, "b": 14.975, "c": 7.204}, "sites": [["Y", "4k", 0, 0, 0.238], ["Y", "8n", 0, 0.3285, 0.2335], ["Rh", "4i", 0, 0.1667, 0], ["Ag", "2b", 0.5, 0, 0], ["Ag", "2c", 0.5, 0, 0.5], ["Ag", "4j", 0, 0.1642, 0.5]]}}, "values": {"formation_energy_eV_per_atom": -0.504, "energy_above_hull_meV_per_atom": 6, "cohesive_energy_eV_per_atom": 4.43, "band_gap_eV": 0.0, "states_at_fermi_level_per_eV_per_atom": 0.64, "unenhanced_sommerfeld_coefficient_mJ_per_K2_per_mol_of_atoms": 1.51, "density_g_per_cm3": 7.2, "volume_Å3_per_atom": 22.48, "magnetic_order": "none", "dimensions_of_bonding": 3, "is_polar": false, "nearest_neighbours_Å": {"Y–Rh": 2.97, "Y–Ag": 3.04}, "neighbours": {"Y1": "2 Rh at 3.02 Å, 6 Ag (2 at 3.04, 2 at 3.11 and 2 at 3.13 Å) and 5 Y (1 at 3.44 and 4 at 3.59 Å)", "Y2": "3 Rh (1 at 2.97 and 2 at 3.02 Å), 5 Ag at 3.07 to 3.20 Å and 5 Y (1 at 3.37, 2 at 3.44 and 2 at 3.59 Å)", "Rh": "8 Y (2 at 2.97 and 6 at 3.02 Å), 4 Ag (2 at 3.53 and 2 at 3.59 Å) and 2 Rh at 3.57 Å", "Ag1": "8 Y (4 at 3.04 and 4 at 3.07 Å), 4 Rh at 3.53 Å and 2 Ag at 3.59 Å", "Ag2": "8 Y (4 at 3.13 and 4 at 3.20 Å) and 6 Ag (4 at 3.53 and 2 at 3.59 Å)", "Ag3": "8 Y (2 at 3.09, 2 at 3.11 and 4 at 3.15 Å), 4 Ag (2 at 3.53 and 2 at 3.55 Å) and 2 Rh at 3.59 Å"}, "lowest_mixture_of_other_formulas": [{"formula": "YAg", "space_group": "Pm-3m", "share_of_atoms": 0.5, "formation_energy_eV_per_atom": -0.323, "structure_is_from": "the Materials Project"}, {"formula": "Y3Rh2Ag", "space_group": "P4/mmm", "share_of_atoms": 0.5, "formation_energy_eV_per_atom": -0.696, "structure_is_from": "OQMD"}], "energy_above_that_mixture_meV_per_atom": 6}, "notes_on_the_results": {"notes": ["The relaxed crystal is itself among the listed phases, one built by analogy with a form of Y₃RhPd₂.", "No lower state came from starting with parallel or opposed spins."]}, "run_times": {"relaxation_and_ground_state": ["The learned potential PET-MAD, first guess at the structure, which DFT may not use (12 atoms): 16 s on 4 vCPUs (AMD EPYC).", "r²SCAN single point, 14 runs (12 atoms): from 11 s (144 k-points, light settings) to 38 s (144 k-points, spin-polarised, light settings) on 4 vCPUs (AMD EPYC), summing to 5.7 min.", "r²SCAN single point, 5 runs (spin-polarised, light settings): from 13 s (12 atoms, 144 k-points) to 21 s (24 atoms, 80 k-points) on 16 vCPUs (AMD EPYC), summing to 80 s.", "r²SCAN relaxation, 2 runs (12 atoms, 5 steps): 14 s (144 k-points) and 22 s (320 k-points) on 16 vCPUs (AMD EPYC).", "r²SCAN single point with band energies (12 atoms, 160 k-points, bands at 166 k-points): 17 s on 16 vCPUs (AMD EPYC).", "Together these used 59 vCPU-minutes."]}}